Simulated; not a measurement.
{"material": "amorphous SiO₂/largely crystalline HfO₂ with an oxide layer of 75% Nb and 25% Be", "family": "dipole layers between amorphous silica and largely crystalline hafnia", "design": {"dopant": "Nb", "codopant": "Be", "share": 25}, "added_cations_1e14_per_cm2": {"Be": 1.81, "Nb": 5.44}, "method": "Learned potentials made this structure. NEP89 quenched the two films, and PET-MAD relaxed them, and then, with every mass set to 25 u, melted the middle of the stack at 5000 K, held it at 3200 K for 4.5 ps, cooled it to 1400 K in 9 ps and then to 100 K, and relaxed it. r²SCAN at 500 eV (PAW, Γ point, dipole correction) then relaxed it for up to 12 steps, towards 0.12 eV/Å. Atoms tagged 0 stayed where the potentials put them, and those tagged 2 moved as one body. The undoped stacks' and crystalline oxides' values were calculated beforehand in the DFT code, with the same PAW files. A threshold shift is the vacuum step of a blank, which is the same stack with a layer of HfO₂, less this stack's.", "check_against_measurements": "This method missed its check: for six elements, differences between mean shifts were 0.32 V off, where 0.25 was allowed and predicting no change gives 0.44. That supports a large change's direction, and not its size. The other quantities are unchecked. No measured shift was compared for Be. No measured shift was compared for Nb.", "limits": "There is no silicon channel, gate metal or fixed charge, and the layer was put at the interface by hand. The potentials have no explicit long-range electrostatics. PET-MAD's energies favour large dipoles more than r²SCAN's do, so it probably exaggerates differences between layers. The slab's free faces can set its gap. The melt's height is fixed by an assumed volume for each oxide, which the added thickness mostly repeats.", "note": "This is one small glass. Its step scatters from glass to glass by 0.6 to 1.2 V, depending on the layer, so only the mean of many is a prediction. A state's shares are as the DFT code divides it among the atoms, and another division would give other shares.", "zero_of_the_shifts": "The blank only adds HfO₂ to HfO₂, which should shift nothing, yet its vacuum step lies 0.26 ± 0.05 V from that of the stack with no layer, for an unknown cause. So the zero of these shifts is unsure by about that much, and those from the blank were mostly more negative than the measured ones. This layer's mean shift is negative from the blank and positive from the stack with no layer, so the calculation doesn't show which way it moves a threshold.", "threshold_shift_of_all_cells_V": {"mean": -0.161, "standard_error": 0.064, "cells": 128, "mean_from_the_stack_with_no_layer": 0.104}, "r2SCAN": {"vacuum_step_hafnia_less_silica_eV": 0.034, "slab_gap_eV": 2.48, "highest_filled_state_shares": {"O": 0.93, "Si": 0.0, "Hf": 0.07, "Nb": 0.0, "Be": 0.0}, "lowest_empty_state_shares": {"O": 0.32, "Si": 0.01, "Hf": 0.04, "Nb": 0.63, "Be": 0.0}, "threshold_shift_V": -1.891, "largest_force_left_eV_per_angstrom": 0.106, "dopants": {"Be": {"effective_coordination_number": 2.95, "oxygen_bond_angstrom": 1.543, "share_of_its_oxygens_on_Si": 0.17, "share_of_its_oxygens_on_Hf": 0.5}, "Nb": {"effective_coordination_number": 4.1, "oxygen_bond_angstrom": 1.88, "share_of_its_oxygens_on_Si": 0.17, "share_of_its_oxygens_on_Hf": 0.62}}, "Si_O_Si_bridges": 45, "oxygens_on_one_Si": 6, "O_O_bonds": 0}, "structure_from_the_learned_potentials": {"cell_angstrom": [10.5, 10.5, 30.0], "elements": "O O Si O Si O O O O O Si Si O O O O O O O Si O O Si O O O O O Si O O O O Si O Si O Si O O Si O O O Si O O O Si O Si Si Si Si Si O O O O O O O O O Si Si Si Si O Si O Si Hf O O O Hf Hf O O O O O O Hf Hf O O O O O O O O O O O O O O O Hf Hf O O Hf Hf O O Hf Hf O O O Hf O O Hf Hf Hf O Hf O O O O O Hf O O Hf Hf O Hf O O O O Hf Hf O O Hf Hf Nb O O O O Nb O Nb O Nb O Nb O O O Be O O O Nb Be O O O O", "tags": "0001001101111000001110110011010100000101011001001011111111001111100000001122122121212221211112212222221121111222212211221121211222112111121211121111111111111111111111111", "positions_angstrom": [[3.497, 2.172, 6.598], [4.709, 10.22, 8.925], [0.591, 2.062, 8.96], [7.466, 2.593, 9.698], [2.102, 1.363, 6.608], [1.678, 7.81, 5.5], [0.8, 2.302, 10.518], [9.308, 6.017, 15.351], [9.574, 1.588, 8.616], [8.53, 0.495, 10.872], [6.903, 4.05, 10.081], [9.327, 5.306, 11.693], [5.638, 4.003, 11.116], [1.025, 2.388, 5.942], [9.637, 4.157, 6.691], [4.038, 8.484, 6.152], [7.383, 0.137, 8.567], [5.687, 0.768, 6.758], [4.294, 8.558, 11.295], [4.856, 5.203, 11.886], [10.268, 5.994, 10.551], [10.448, 8.305, 9.233], [4.758, 0.969, 9.957], [8.002, 4.862, 10.911], [1.365, 6.654, 7.88], [8.922, 6.267, 8.311], [8.367, 7.839, 10.49], [2.259, 7.828, 10.167], [2.509, 8.99, 6.258], [9.954, 9.074, 12.459], [2.26, 10.498, 5.733], [3.505, 0.69, 10.971], [4.19, 7.248, 8.528], [8.236, 1.189, 9.435], [9.948, 6.637, 5.965], [6.011, 10.142, 7.899], [7.526, 5.428, 6.271], [3.808, 7.41, 10.136], [5.747, 3.474, 6.672], [3.152, 9.953, 15.696], [4.978, 2.168, 7.212], [7.29, 4.394, 13.931], [8.93, 6.622, 12.656], [4.911, 2.234, 8.855], [9.001, 5.64, 6.819], [5.797, 6.43, 12.429], [5.216, 6.1, 6.632], [1.629, 1.094, 8.156], [0.541, 2.638, 12.069], [0.963, 3.523, 8.319], [3.491, 9.904, 11.994], [9.481, 7.065, 9.581], [7.281, 0.297, 11.895], [2.603, 4.112, 13.806], [8.69, 8.158, 12.058], [3.967, 5.944, 10.749], [7.354, 1.342, 13.112], [4.525, 9.972, 13.286], [6.573, 4.87, 8.725], [2.074, 9.091, 7.81], [0.088, 1.194, 12.636], [5.989, 0.696, 10.994], [6.34, 2.069, 15.615], [3.965, 4.628, 13.088], [0.493, 10.182, 13.097], [6.244, 4.941, 7.118], [4.938, 7.596, 7.16], [1.471, 7.997, 8.806], [6.199, 8.6, 7.432], [1.042, 6.544, 6.281], [1.518, 5.007, 5.998], [0.704, 3.779, 6.717], [9.715, 8.965, 20.324], [7.878, 3.937, 16.366], [6.312, 6.463, 22.685], [9.812, 3.94, 22.495], [9.762, 3.909, 20.4], [8.062, 5.347, 22.977], [8.057, 9.227, 24.431], [8.074, 10.377, 20.728], [6.312, 3.938, 22.493], [1.074, 4.733, 20.781], [2.811, 6.462, 22.687], [8.049, 2.597, 20.684], [4.561, 5.348, 22.977], [1.06, 0.1, 22.963], [8.065, 6.788, 24.497], [8.044, 5.166, 20.846], [9.81, 1.219, 22.677], [5.517, 5.082, 16.489], [6.872, 7.532, 14.693], [0.425, 10.186, 14.693], [4.484, 5.326, 20.623], [4.559, 9.228, 24.435], [4.561, 6.787, 24.5], [1.528, 5.36, 14.046], [6.308, 9.191, 22.482], [4.559, 3.974, 24.446], [9.811, 6.465, 22.675], [4.559, 1.532, 24.492], [9.812, 9.194, 22.479], [6.312, 7.937, 24.068], [7.258, 5.738, 15.563], [4.784, 10.246, 20.82], [2.811, 9.188, 22.481], [8.38, 1.246, 19.208], [10.044, 0.751, 16.175], [1.217, 1.432, 17.045], [8.555, 9.805, 16.069], [1.06, 5.348, 22.976], [9.812, 7.935, 24.062], [1.062, 3.974, 24.448], [1.06, 1.531, 24.494], [4.579, 2.71, 20.612], [2.811, 7.937, 24.068], [2.81, 1.214, 22.676], [4.065, 7.488, 14.341], [6.297, 3.556, 20.451], [9.811, 2.681, 24.075], [6.311, 2.68, 24.073], [6.926, 9.828, 18.329], [2.379, 3.139, 17.179], [8.06, 3.974, 24.45], [7.482, 7.114, 17.208], [2.809, 3.938, 22.492], [9.845, 10.278, 18.622], [0.748, 4.408, 16.748], [4.559, 0.098, 22.961], [1.056, 6.786, 24.497], [6.31, 1.215, 22.679], [6.28, 9.173, 20.361], [2.984, 3.881, 20.376], [8.06, 1.532, 24.496], [1.196, 0.711, 19.149], [0.88, 10.21, 20.816], [6.62, 2.235, 18.642], [9.152, 4.625, 18.591], [1.06, 9.226, 24.434], [8.061, 6.488, 19.258], [8.061, 0.101, 22.962], [5.936, 7.38, 19.428], [9.852, 7.36, 19.169], [4.737, 5.993, 18.609], [2.811, 2.68, 24.071], [7.69, 2.671, 14.478], [10.253, 2.089, 19.738], [9.039, 2.047, 17.437], [1.26, 7.456, 16.249], [5.717, 9.63, 15.522], [5.476, 7.994, 13.494], [4.298, 2.522, 17.236], [2.668, 8.616, 16.849], [1.976, 9.764, 12.503], [0.574, 5.827, 15.62], [8.006, 7.908, 20.699], [5.95, 3.224, 17.156], [2.855, 3.452, 15.228], [4.039, 7.54, 17.438], [6.32, 4.721, 18.746], [8.96, 3.612, 17.44], [1.921, 3.083, 12.758], [2.301, 2.387, 19.169], [9.99, 3.92, 12.286], [7.066, 8.983, 16.662], [4.403, 10.098, 14.886], [2.075, 9.517, 18.296], [7.346, 9.179, 12.42], [9.424, 2.157, 14.867], [3.108, 4.744, 18.419]]}, "structure_after_r2SCAN": {"cell_angstrom": [10.5, 10.5, 30.0], "elements": "O O Si O Si O O O O O Si Si O O O O O O O Si O O Si O O O O O Si O O O O Si O Si O Si O O Si O O O Si O O O Si O Si Si Si Si Si O O O O O O O O O Si Si Si Si O Si O Si Hf O O O Hf Hf O O O O O O Hf Hf O O O O O O O O O O O O O O O Hf Hf O O Hf Hf O O Hf Hf O O O Hf O O Hf Hf Hf O Hf O O O O O Hf O O Hf Hf O Hf O O O O Hf Hf O O Hf Hf Nb O O O O Nb O Nb O Nb O Nb O O O Be O O O Nb Be O O O O", "tags": "0001001101111000001110110011010100000101011001001011111111001111100000001122122121212221211112212222221121111222212211221121211222112111121211121111111111111111111111111", "positions_angstrom": [[3.497, 2.172, 6.598], [4.709, 10.22, 8.925], [0.591, 2.062, 8.96], [7.462, 2.585, 9.701], [2.102, 1.363, 6.608], [1.678, 7.81, 5.5], [0.823, 2.268, 10.51], [9.448, 5.875, 15.388], [9.574, 1.588, 8.616], [8.557, 0.444, 10.838], [6.924, 4.053, 10.083], [9.374, 5.261, 11.697], [5.676, 4.027, 11.124], [1.025, 2.388, 5.942], [9.637, 4.157, 6.691], [4.038, 8.484, 6.152], [7.383, 0.137, 8.567], [5.687, 0.768, 6.758], [4.307, 8.573, 11.244], [4.903, 5.223, 11.918], [10.299, 5.978, 10.549], [10.448, 8.305, 9.233], [4.78, 0.966, 9.961], [8.061, 4.832, 10.886], [1.365, 6.654, 7.88], [8.922, 6.267, 8.311], [8.374, 7.789, 10.496], [2.255, 7.781, 10.159], [2.509, 8.99, 6.258], [9.992, 9.018, 12.428], [2.26, 10.498, 5.733], [3.542, 0.714, 10.986], [4.19, 7.248, 8.528], [8.236, 1.189, 9.435], [9.948, 6.637, 5.965], [6.011, 10.142, 7.899], [7.526, 5.428, 6.271], [3.814, 7.405, 10.14], [5.747, 3.474, 6.672], [3.384, 9.95, 15.72], [4.978, 2.168, 7.212], [7.482, 4.219, 13.894], [8.961, 6.57, 12.664], [4.911, 2.234, 8.855], [9.001, 5.64, 6.819], [5.82, 6.438, 12.5], [5.216, 6.1, 6.632], [1.629, 1.094, 8.156], [0.595, 2.582, 12.069], [0.963, 3.523, 8.319], [3.54, 9.896, 11.977], [9.5, 7.045, 9.588], [7.316, 0.216, 11.865], [2.687, 4.0, 13.806], [8.72, 8.102, 12.06], [4.01, 5.956, 10.775], [7.427, 1.236, 13.081], [4.571, 9.972, 13.262], [6.573, 4.87, 8.725], [2.074, 9.091, 7.81], [0.155, 1.13, 12.626], [6.023, 0.646, 10.974], [6.456, 1.83, 15.561], [4.022, 4.586, 13.095], [0.552, 10.107, 13.069], [6.244, 4.941, 7.118], [4.938, 7.596, 7.16], [1.471, 7.997, 8.806], [6.199, 8.6, 7.432], [1.042, 6.544, 6.281], [1.518, 5.007, 5.998], [0.704, 3.779, 6.717], [9.896, 8.645, 20.24], [8.01, 3.696, 16.323], [6.502, 6.083, 22.615], [10.002, 3.56, 22.425], [9.935, 3.582, 20.347], [8.251, 4.968, 22.907], [8.247, 8.847, 24.361], [8.269, 10.027, 20.616], [6.501, 3.558, 22.423], [1.246, 4.416, 20.72], [3.001, 6.082, 22.616], [8.189, 2.286, 20.606], [4.75, 4.968, 22.907], [1.25, -0.28, 22.893], [8.254, 6.408, 24.427], [8.241, 4.838, 20.783], [10.0, 0.839, 22.607], [5.643, 4.848, 16.457], [6.901, 7.315, 14.765], [0.531, 10.03, 14.659], [4.743, 4.943, 20.547], [4.748, 8.848, 24.364], [4.751, 6.407, 24.43], [1.624, 5.237, 14.099], [6.498, 8.811, 22.411], [4.749, 3.594, 24.376], [10.001, 6.085, 22.605], [4.749, 1.152, 24.421], [10.001, 8.814, 22.409], [6.502, 7.557, 23.997], [7.404, 5.509, 15.524], [4.966, 9.882, 20.75], [3.001, 8.808, 22.41], [8.521, 0.955, 19.16], [10.162, 0.446, 16.238], [1.344, 1.218, 16.998], [8.657, 9.483, 16.02], [1.25, 4.968, 22.906], [10.001, 7.556, 23.992], [1.252, 3.594, 24.378], [1.25, 1.151, 24.424], [4.716, 2.361, 20.506], [3.001, 7.557, 23.998], [3.0, 0.835, 22.605], [4.055, 7.48, 14.4], [6.407, 3.247, 20.392], [10.001, 2.301, 24.005], [6.5, 2.301, 24.003], [7.007, 9.498, 18.238], [2.5, 2.929, 17.132], [8.249, 3.594, 24.379], [7.604, 6.849, 17.184], [2.999, 3.558, 22.422], [10.047, 10.023, 18.447], [0.943, 4.282, 16.746], [4.749, -0.281, 22.891], [1.246, 6.407, 24.427], [6.5, 0.835, 22.609], [6.451, 8.816, 20.302], [3.168, 3.611, 20.312], [8.25, 1.152, 24.425], [1.381, 0.443, 19.082], [1.05, 9.876, 20.707], [6.74, 1.908, 18.566], [9.333, 4.331, 18.539], [1.249, 8.847, 24.363], [8.233, 6.169, 19.211], [8.25, -0.278, 22.892], [6.119, 7.012, 19.412], [10.005, 7.087, 19.027], [4.949, 5.714, 18.443], [3.0, 2.301, 24.001], [7.846, 2.484, 14.481], [10.4, 1.76, 19.693], [9.148, 1.794, 17.399], [1.528, 7.34, 16.245], [5.883, 9.434, 15.281], [5.504, 7.993, 13.626], [4.42, 2.295, 17.191], [2.993, 8.481, 16.757], [2.022, 9.704, 12.448], [0.723, 5.736, 15.68], [8.211, 7.565, 20.652], [6.092, 2.945, 17.122], [2.976, 3.249, 15.174], [4.396, 7.395, 17.314], [6.513, 4.402, 18.659], [9.082, 3.348, 17.399], [1.99, 3.02, 12.721], [2.428, 2.157, 19.1], [10.051, 3.872, 12.27], [7.16, 8.678, 16.576], [4.588, 10.158, 14.858], [2.382, 9.304, 18.234], [7.38, 9.112, 12.415], [9.529, 1.896, 14.893], [3.286, 4.524, 18.355]]}, "run_times": ["melt and quench of 2 cells with the learned potential PET-MAD, 64 runs (169 atoms): 3,645 to 6,798 s each on 4 vCPUs (AMD EPYC).", "r²SCAN relaxation, 128 runs (169 atoms): 113 to 1,267 s each on 16 vCPUs (AMD EPYC, Intel Xeon).", "HSE06 single point, 4 runs (169 atoms): 490 to 841 s each on 16 vCPUs (AMD EPYC, Intel Xeon)."]}